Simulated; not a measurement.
{"formula": "CaFeF5", "space_group": "P2_1/c", "property": "Raman spectrum", "method": {"name": "harmonic modes at Γ, from force constants by displacements in r²SCAN+U, and Raman tensors by perturbation theory in PBEsol, with Placzek's formula for a powder's areas at 532 nm and 300 K, off resonance", "program": "The DFT code, with our own scripts for the modes, their symmetries and their areas", "known_error": "In our tests on 11 magnets with a gap, ten of them with a U, half of 62 measured Raman lines were met within 1.2%, and nine in ten within 3.8%."}, "notes": ["Strongest means of largest area. Widths aren't calculated, and a narrow line may stand taller.", "At third order the DFT code takes a magnet only in a GGA without a U, whose gap is usually far too narrow, and the response may then be several times too large. So the lines' areas, the permittivity and any longitudinal frequency are unsettled, and nothing that rests on them counts as a value.", "Only a few kinds of bond are examined in naming a mode's motion, so it may also stretch others.", "Scattering by magnons is left out.", "The remaining notes are on the crystal's structure and ground state.", "In our tests on five chlorides and bromides, the gap in r²SCAN with a U was up to 1.5 eV too narrow. We have tested no fluoride, whose gap may be several eV too narrow.", "r²SCAN+U can choose the wrong magnetic order, or give one to a crystal that really has none."], "caution": "Some of these results are doubtful; see the notes after them.", "structure": {"cell": {"a": 5.494, "b": 10.118, "c": 7.601, "beta": 109.79}, "sites": [["Ca", "4e", 0.0308, 0.02, 0.2549], ["Fe", "4e", 0.3934, 0.2457, 0.6], ["F", "4e", 0.104, 0.1196, 0.5551], ["F", "4e", 0.1434, 0.1117, 0.0037], ["F", "4e", 0.3254, 0.64, 0.3615], ["F", "4e", 0.3467, 0.2023, 0.3371], ["F", "4e", 0.3867, 0.6004, 0.8089]], "relaxed_in": "r²SCAN+U (U = 2.5 eV on Fe)", "starting_structure": "a measured one from the Crystallography Open Database"}, "values": {"lines_allowed_by_symmetry": 42, "strongest_line_cm-1": null, "strongest_line_percent_of_area": null, "strongest_line_efficiency_1e-9_per_cm_per_sr": null, "total_efficiency_1e-9_per_cm_per_sr": null, "lines": [{"frequency_cm-1": 54, "symmetry": "Bg", "area_percent_of_strongest": null, "kinetic_energy_and_motion": "F 93%"}, {"frequency_cm-1": 67, "symmetry": "Ag", "area_percent_of_strongest": null, "kinetic_energy_and_motion": "F 91%"}, {"frequency_cm-1": 87, "symmetry": "Bg", "area_percent_of_strongest": null, "kinetic_energy_and_motion": "F 61%, Fe 23%, Ca 16%"}, {"frequency_cm-1": 87, "symmetry": "Ag", "area_percent_of_strongest": null, "kinetic_energy_and_motion": "F 60%, Fe 40%"}, {"frequency_cm-1": 97, "symmetry": "Ag", "area_percent_of_strongest": null, "kinetic_energy_and_motion": "F 89%"}, {"frequency_cm-1": 105, "symmetry": "Bg", "area_percent_of_strongest": null, "kinetic_energy_and_motion": "F 85%"}, {"frequency_cm-1": 112, "symmetry": "Ag", "area_percent_of_strongest": null, "kinetic_energy_and_motion": "F 40%, Fe 34%, Ca 27%"}, {"frequency_cm-1": 120, "symmetry": "Bg", "area_percent_of_strongest": null, "kinetic_energy_and_motion": "F 95%"}, {"frequency_cm-1": 136, "symmetry": "Ag", "area_percent_of_strongest": null, "kinetic_energy_and_motion": "F 88%"}, {"frequency_cm-1": 145, "symmetry": "Bg", "area_percent_of_strongest": null, "kinetic_energy_and_motion": "Ca 42%, F 39%, Fe 19%"}, {"frequency_cm-1": 158, "symmetry": "Ag", "area_percent_of_strongest": null, "kinetic_energy_and_motion": "F 54%, Ca 43%"}, {"frequency_cm-1": 163, "symmetry": "Ag", "area_percent_of_strongest": null, "kinetic_energy_and_motion": "F 64%, Fe 20%, Ca 17%"}, {"frequency_cm-1": 163, "symmetry": "Bg", "area_percent_of_strongest": null, "kinetic_energy_and_motion": "F 67%, Fe 29%"}, {"frequency_cm-1": 173, "symmetry": "Ag", "area_percent_of_strongest": null, "kinetic_energy_and_motion": "F 80%"}, {"frequency_cm-1": 187, "symmetry": "Bg", "area_percent_of_strongest": null, "kinetic_energy_and_motion": "F 66%, Ca 24%"}, {"frequency_cm-1": 193, "symmetry": "Ag", "area_percent_of_strongest": null, "kinetic_energy_and_motion": "F 73%, Ca 16%"}, {"frequency_cm-1": 201, "symmetry": "Bg", "area_percent_of_strongest": null, "kinetic_energy_and_motion": "F 66%, Ca 33%"}, {"frequency_cm-1": 211, "symmetry": "Ag", "area_percent_of_strongest": null, "kinetic_energy_and_motion": "F 64%, Ca 35%"}, {"frequency_cm-1": 217, "symmetry": "Bg", "area_percent_of_strongest": null, "kinetic_energy_and_motion": "F 85%"}, {"frequency_cm-1": 239, "symmetry": "Bg", "area_percent_of_strongest": null, "kinetic_energy_and_motion": "F 90%"}, {"frequency_cm-1": 243, "symmetry": "Ag", "area_percent_of_strongest": null, "kinetic_energy_and_motion": "Ca 51%, F 46%"}, {"frequency_cm-1": 248, "symmetry": "Bg", "area_percent_of_strongest": null, "kinetic_energy_and_motion": "F 95%"}, {"frequency_cm-1": 253, "symmetry": "Ag", "area_percent_of_strongest": null, "kinetic_energy_and_motion": "F 80%"}, {"frequency_cm-1": 258, "symmetry": "Ag", "area_percent_of_strongest": null, "kinetic_energy_and_motion": "F 54%, Ca 27%, Fe 20%"}, {"frequency_cm-1": 272, "symmetry": "Bg", "area_percent_of_strongest": null, "kinetic_energy_and_motion": "Ca 70%, F 23%"}, {"frequency_cm-1": 281, "symmetry": "Ag", "area_percent_of_strongest": null, "kinetic_energy_and_motion": "F 76%"}, {"frequency_cm-1": 292, "symmetry": "Bg", "area_percent_of_strongest": null, "kinetic_energy_and_motion": "F 81%, Ca 16%"}, {"frequency_cm-1": 299, "symmetry": "Bg", "area_percent_of_strongest": null, "kinetic_energy_and_motion": "F 49%, Fe 30%, Ca 21%"}, {"frequency_cm-1": 315, "symmetry": "Ag", "area_percent_of_strongest": null, "kinetic_energy_and_motion": "F 57%, Ca 24%, Fe 19%"}, {"frequency_cm-1": 322, "symmetry": "Bg", "area_percent_of_strongest": null, "kinetic_energy_and_motion": "F 44%, Ca 33%, Fe 23%"}, {"frequency_cm-1": 324, "symmetry": "Ag", "area_percent_of_strongest": null, "kinetic_energy_and_motion": "F 58%, Ca 26%, Fe 16%"}, {"frequency_cm-1": 382, "symmetry": "Bg", "area_percent_of_strongest": null, "kinetic_energy_and_motion": "Fe 67%, F 31%; stretches Fe–F"}, {"frequency_cm-1": 413, "symmetry": "Bg", "area_percent_of_strongest": null, "kinetic_energy_and_motion": "F 97%; stretches Fe–F"}, {"frequency_cm-1": 413, "symmetry": "Ag", "area_percent_of_strongest": null, "kinetic_energy_and_motion": "F 92%; stretches Fe–F"}, {"frequency_cm-1": 420, "symmetry": "Bg", "area_percent_of_strongest": null, "kinetic_energy_and_motion": "F 93%; stretches Fe–F"}, {"frequency_cm-1": 479, "symmetry": "Ag", "area_percent_of_strongest": null, "kinetic_energy_and_motion": "F 79%, Fe 21%; stretches Fe–F"}, {"frequency_cm-1": 488, "symmetry": "Ag", "area_percent_of_strongest": null, "kinetic_energy_and_motion": "F 89%; stretches Fe–F"}, {"frequency_cm-1": 514, "symmetry": "Bg", "area_percent_of_strongest": null, "kinetic_energy_and_motion": "F 77%, Fe 23%; stretches Fe–F"}, {"frequency_cm-1": 524, "symmetry": "Ag", "area_percent_of_strongest": null, "kinetic_energy_and_motion": "F 74%, Fe 25%; stretches Fe–F"}, {"frequency_cm-1": 577, "symmetry": "Ag", "area_percent_of_strongest": null, "kinetic_energy_and_motion": "F 93%; stretches Fe–F"}, {"frequency_cm-1": 599, "symmetry": "Bg", "area_percent_of_strongest": null, "kinetic_energy_and_motion": "F 94%; stretches Fe–F"}, {"frequency_cm-1": 620, "symmetry": "Bg", "area_percent_of_strongest": null, "kinetic_energy_and_motion": "F 69%, Fe 30%; stretches Fe–F"}], "optical_modes_by_where_symmetry_allows_them": {"Raman": "21Ag + 21Bg", "infrared": "20Au + 19Bu"}, "mean_electronic_permittivity_in_PBEsol": null}, "ground_state": {"method": "r²SCAN+U", "program": "dft", "energy_above_hull_meV_per_atom": 15, "magnetic_order": "antiferromagnetic"}, "notes_on_the_results": {"notes": ["By the unsettled areas, the line of largest area, at 577 cm⁻¹ and of symmetry Ag, has an efficiency of 82.2 × 10⁻⁹ per cm and steradian, and 16% of the area of all the lines. Together, they have 518 × 10⁻⁹ per cm and steradian.", "In the vibration at 577 cm⁻¹, with the largest move of an atom taken as 0.1 Å, the first-order changes of length include 0.00 to +0.12 Å for Fe–F (1.87 to 1.98 Å long, and changing most at 1.87) and −0.10 to −0.01 Å for Ca–F (2.22 to 2.46 Å long, and changing most at 2.22).", "For the three strongest lines by the unsettled areas, the sites with at least 15% of the kinetic energy are: F3 (49%) and F5 (33%) in the Ag line at 577 cm⁻¹; F5 (32%), F4 (24%) and F3 (22%) in the Ag line at 97 cm⁻¹; F4 (32%), F5 (23%) and F2 (18%) in the Ag line at 173 cm⁻¹. An element's sites are numbered in the structure's order.", "With a least direct gap of only 1.34 eV in PBEsol, the Raman strengths are rough, and in our test a gap of 1.2 eV gave ZnO the wrong strongest line. They grow fast as a gap narrows, so any error in the gap shows in them, and a laser of 2.33 eV that is near the real gap, or above it, gives other strengths, by resonance.", "A separate calculation of its harmonic spectrum, by frozen waves, found no imaginary mode at its own wavevectors."]}, "run_times": {"this_property": ["r²SCAN+U finite-difference Γ-point phonons with their ground state (28 atoms, 24 k-points, spin-polarised): 53 min on 16 vCPUs (AMD EPYC).", "PBEsol single point (28 atoms, 24 k-points, spin-polarised): 26 s on 4 vCPUs (AMD EPYC).", "PBEsol single point (28 atoms, 108 k-points, spin-polarised): 35 s on 16 vCPUs (AMD EPYC).", "PBEsol DFPT Raman tensors and χ⁽²⁾ with their ground state (28 atoms, 45 k-points, 96-point k-mesh for the field's response in a reduced basis, spin-polarised): 50 min on 16 vCPUs (AMD EPYC).", "PBEsol single point with band energies, 2 runs (28 atoms, 108 k-points, spin-polarised): 49 s (bands at 33 k-points) and 63 s (bands at 77 k-points) on 16 vCPUs (AMD EPYC).", "Together these used 28 vCPU-hours."]}}